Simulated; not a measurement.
{"formula": "CsTl2V3F12", "space_group": "R-3m", "property": "magnetic ground state among collinear orders", "method": {"name": "r²SCAN+U (U = 1 eV on V)", "program": "dft", "known_error": "On oxides and halides with a U in our tests, it told rightly whether a magnet has a net moment or is an antiferromagnet in 158 of 184, missed measured ordered moments by 0.3 μB on average, and gave an order to 10 of 11 that really have none. Its competing phases and elements may have used any of our builds. Put on one zero, their energies agreed within 0.13 meV per atom in nine of ten, but about one magnetic run in fifty ended in another state."}, "notes": ["The moments are spins alone, and a site's is that within a sphere whose radius is about 0.4 of its atom's shortest bond.", "The values with spin–orbit coupling rest on a further run, with no atom moved and the spins started along c. All the others leave it out.", "In our tests on five chlorides and bromides, the gap in r²SCAN with a U was up to 1.5 eV too narrow. We have tested no fluoride, whose gap may be several eV too narrow."], "caution": "Some of these results are doubtful; see the notes after them.", "values": {"magnetic_order": "ferromagnetic", "kind_of_order_is_decided_in_this_method": false, "net_moment_μB_per_formula_unit": 6.0, "magnetisation_T": 0.23, "site_moments_μB": {"V": 1.52}, "with_spin_orbit": {"sizes_of_spin_moments_μB": {"V": 1.52}, "net_spin_moment_μB_per_formula_unit": 6.0}, "without_it_on_the_same_k_points": {"sizes_of_spin_moments_μB": {"V": 1.52}, "net_spin_moment_μB_per_formula_unit": 6.0}, "list_of_orders": [{"order": "parallel spins", "energy_meV_per_magnetic_atom": 0}, {"order": "spins opposed in none of the V–V pairs at 3.76 Å, none at 6.51 Å and all at 6.64 Å", "energy_meV_per_magnetic_atom": 0.0}, {"order": "spins opposed in 2/3 of the V–V pairs at 3.76 Å, 2/3 at 6.51 Å and 2/3 at 6.64 Å", "energy_meV_per_magnetic_atom": 1.4}, {"order": "spins opposed in 2/3 of the V–V pairs at 3.76 Å, 2/3 at 6.51 Å and 1/3 at 6.64 Å", "energy_meV_per_magnetic_atom": 1.4}]}, "structure": {"cell": {"a": 7.517, "c": 18.834}, "sites": [["Cs", "3a", 0, 0, 0], ["Tl", "6c", 0, 0, 0.3641], ["V", "9d", 0.5, 0, 0.5], ["F", "18h", 0.1241, 0.8759, 0.1481], ["F", "18h", 0.1331, 0.8669, 0.7357]], "relaxed_in": "r²SCAN+U (U = 1 eV on V)", "starting_structure": "a calculated one from the Alexandria database"}, "ground_state": {"method": "r²SCAN+U", "program": "dft", "energy_above_hull_meV_per_atom": 23}, "notes_on_the_results": {"notes": ["By their coarse meshes of k-points, the list's energies can be several meV off.", "The magnetic order is undecided, since the lowest states are too close to rank with confidence. One of them has opposed spins and no net moment, and the values are for another. The pairs that F bridges at over 140° are V–F–V at 3.76 Å (143°).", "This is the lowest state found from seven collinear starts. The list's distances and energies, per V, are from rougher runs with fewer k-points, on the structure relaxed from parallel spins. With the full k-points, and relaxed only where that promised a gain, the best other state lies within 0.1 meV per V of it. In the rougher runs, an opposed order at +1.5 meV per V has a gap in r²SCAN+U that is 0.29 eV wider than parallel spins'. The list leaves out further states, from +1.5 up.", "The electrons with a U may settle in several states, and this is the lowest that a search found in this cell."]}}